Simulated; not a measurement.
{"series": "Hyperfine couplings: oxygen vacancies in amorphous In–Ga–Zn oxide (In:Ga:Zn = 1:1:4)", "what_changes": "the site", "about": "These values are gathered from the members' own records, and the series may have further members that aren't given here. A pair of members is compared in the methods that have both. The methods disagree on it if two put it in opposite orders, each by more than any stated margin, and it's otherwise too close to tell if one is within that margin. Signs are counted likewise. A percentage is null where the mean size is within the margin. Agreement between methods doesn't show that they're right.", "quantities": [{"quantity": "the standard deviation of the whole ESR pattern at charge +1, in mT", "methods_and_checks": ["Plane-wave PAW DFT in VASP 6.6.1, with the potentials In_d, Ga_d_GW, Zn, O and H, at 450 eV, in a periodic amorphous cell of about 72 metal atoms, made self-consistent at the one k-point (¼, ¼, ¼). Each run begins with a rough one in PBEsol, which in a charged cell gives a BRMIX warning, as it starts from neutral atoms. Every run is a single point at a structure that r²SCAN relaxed in our DFT code, in a cell that a learned potential had quenched. A defect's structure is a minimum from a search about one site. It needn't be the lowest there, nor its charge the stable one. The cell has one defect for about 100 O, and a uniform background cancels any charge. Its O are matched to the perfect film's by the least movement, which also names any vacant site, and a distance from the defect is from the nearest of that site and its H. r²SCAN and LAK are meta-GGAs, and HSE06 is a screened hybrid. A hyperfine coupling, as ESR or ENDOR sees it, is between the cell's one unpaired electron and a nucleus, with the atoms at rest, scalar relativity and no spin–orbit coupling. It has an isotropic (Fermi contact) part and a dipolar one, and its principal values include both. The core's polarisation is included for O, and left out for the metals. The nuclear g-factors are 5.586 for ¹H, −0.758 for ¹⁷O, 1.231 for ¹¹⁵In, 1.344 for ⁶⁹Ga and 0.350 for ⁶⁷Zn, from PySCF's table. An atom's spin is that within its own sphere, so the atoms' spins add up to less than one, and H's small sphere holds only about 37% of a neutral H atom's. The spread is the share of the atoms over which the spin lies, by the participation ratio of their spins' sizes. The pattern's standard deviation is that in field of all the ESR lines together, resolved splittings included, from the couplings of all the cell's In, Ga and H, taken as those isotopes, over all directions, at a g of 2 and in a much greater field. It isn't one line's width, and where one nucleus gives most of it, ESR may see separate lines. In, Ga and Zn count as bonded to O within 2.65, 2.35 and 2.5 Å, and to H within 2.45, 2.2 and 2.25, and H to O within 1.3. Such a form is almost never the stable one, and many sites have none. Of about 2,100, 99% lay over the mean of the two neighbouring charges in HSE06, and a neutral H atom by 1.7 to 3.2 eV. In eight small radicals in r²SCAN, each element's largest principal values were on average within 3% of those of PySCF with all electrons. In another, whose spin lies in a p orbital of O, r²SCAN's isotropic part there was 50% too large, and HSE06's 4%. At a Zn with spin in its d shell, the core's term that is left out can exceed the isotropic coupling. In six defects' cells in r²SCAN, four k-points moved the largest isotropic coupling by at most 3%, though in three the gap closed, so a larger cell, which wasn't tried, might not hold the electron so. LAK's and HSE06's values are at r²SCAN's structure, and would differ at their own. No second code has repeated a film. Against the largest principal values at ten nuclei, of interstitial Zn in ZnSe, H in CaF₂, muonium in MgO and the radicals ZnH, GaO and InO, HSE06's median miss was 5%, with eight within 30%, which passes our bars of 15% and three quarters. r²SCAN's was 5%, and LAK's 6%. But the only Ga and In among them, in GaO and InO, were 46 and 68% too small in HSE06, 30 and 44% in r²SCAN, and 10 and 12% in LAK. We found no measured coupling of a vacancy, or in a film."], "members": [{"member": "cell 1, site 131", "r²SCAN": 13.2, "LAK": 10.4, "HSE06": 11.2}, {"member": "cell 1, site 83", "note": "Its form is shallow in r²SCAN, and may ionise in a larger cell.", "r²SCAN": 66.3, "LAK": 66.4, "HSE06": 68.8}, {"member": "cell 2, site 110", "note": "Its form lies over another that a wider search found at its site.", "r²SCAN": 7.1, "LAK": 4.9, "HSE06": 5.9}, {"member": "cell 2, site 110, from a later search", "note": "Its form is shallow in r²SCAN, and may ionise in a larger cell.", "r²SCAN": 13.7, "LAK": 9.8, "HSE06": 11.6}, {"member": "cell 2, site 146", "note": "Its form is shallow in r²SCAN, and may ionise in a larger cell.", "r²SCAN": 93.3, "LAK": 88.3, "HSE06": 96.2}, {"member": "cell 2, site 98", "r²SCAN": 66.5, "LAK": 68.5, "HSE06": 68.7}, {"member": "cell 3, site 113", "r²SCAN": 93.2, "LAK": 100.3, "HSE06": 98.8}, {"member": "cell 3, site 145", "r²SCAN": 50.4, "LAK": 51.2, "HSE06": 52.3}, {"member": "cell 4, site 118", "r²SCAN": 38.6, "LAK": 39.2, "HSE06": 40.5}, {"member": "cell 4, site 125", "note": "Its form is shallow in r²SCAN, and may ionise in a larger cell.", "r²SCAN": 41.8, "LAK": 33.3, "HSE06": 44.1}, {"member": "cell 4, site 130", "note": "Its form is shallow in r²SCAN, and may ionise in a larger cell.", "r²SCAN": 402.8, "LAK": 412.3, "HSE06": 461.4}, {"member": "cell 4, site 133", "note": "Its form is shallow in r²SCAN, and may ionise in a larger cell. Its form lies over another that a wider search found at its site.", "r²SCAN": 14.4, "LAK": 10.4, "HSE06": 13.0}, {"member": "cell 4, site 133, from a later search", "note": "Its form is shallow in r²SCAN, and may ionise in a larger cell.", "r²SCAN": 32.9, "LAK": 24.4, "HSE06": 30.0}, {"member": "cell 5, site 107"}, {"member": "cell 5, site 79", "note": "Its form is shallow in r²SCAN, and may ionise in a larger cell.", "r²SCAN": 30.9, "LAK": 24.9, "HSE06": 26.4}, {"member": "cell 5, site 97", "r²SCAN": 79.4, "LAK": 83.6, "HSE06": 82.3}, {"member": "cell 5, site 98", "r²SCAN": 8.5, "LAK": 8.0, "HSE06": 7.0}, {"member": "cell 6, site 102", "r²SCAN": 3.4, "LAK": 2.6, "HSE06": 3.5}, {"member": "cell 6, site 108", "note": "Its form lies over another that a wider search found at its site.", "r²SCAN": 119.4, "LAK": 118.4, "HSE06": 132.5}, {"member": "cell 6, site 108, from a later search", "note": "Its form is shallow in r²SCAN, and may ionise in a larger cell.", "r²SCAN": 9.8, "LAK": 6.8, "HSE06": 7.7}, {"member": "cell 6, site 118", "r²SCAN": 239.6, "LAK": 246.4, "HSE06": 267.1}, {"member": "cell 6, site 94", "note": "Its form is shallow in r²SCAN, and may ionise in a larger cell.", "r²SCAN": 88.1, "LAK": 91.8, "HSE06": 91.9}]}, {"quantity": "⁶⁷Zn's isotropic coupling at the metal with the most spin at charge +1, in MHz", "methods_and_checks": ["Plane-wave PAW DFT in VASP 6.6.1, with the potentials In_d, Ga_d_GW, Zn, O and H, at 450 eV, in a periodic amorphous cell of about 72 metal atoms, made self-consistent at the one k-point (¼, ¼, ¼). Each run begins with a rough one in PBEsol, which in a charged cell gives a BRMIX warning, as it starts from neutral atoms. Every run is a single point at a structure that r²SCAN relaxed in our DFT code, in a cell that a learned potential had quenched. A defect's structure is a minimum from a search about one site. It needn't be the lowest there, nor its charge the stable one. The cell has one defect for about 100 O, and a uniform background cancels any charge. Its O are matched to the perfect film's by the least movement, which also names any vacant site, and a distance from the defect is from the nearest of that site and its H. r²SCAN and LAK are meta-GGAs, and HSE06 is a screened hybrid. A hyperfine coupling, as ESR or ENDOR sees it, is between the cell's one unpaired electron and a nucleus, with the atoms at rest, scalar relativity and no spin–orbit coupling. It has an isotropic (Fermi contact) part and a dipolar one, and its principal values include both. The core's polarisation is included for O, and left out for the metals. The nuclear g-factors are 5.586 for ¹H, −0.758 for ¹⁷O, 1.231 for ¹¹⁵In, 1.344 for ⁶⁹Ga and 0.350 for ⁶⁷Zn, from PySCF's table. An atom's spin is that within its own sphere, so the atoms' spins add up to less than one, and H's small sphere holds only about 37% of a neutral H atom's. The spread is the share of the atoms over which the spin lies, by the participation ratio of their spins' sizes. The pattern's standard deviation is that in field of all the ESR lines together, resolved splittings included, from the couplings of all the cell's In, Ga and H, taken as those isotopes, over all directions, at a g of 2 and in a much greater field. It isn't one line's width, and where one nucleus gives most of it, ESR may see separate lines. In, Ga and Zn count as bonded to O within 2.65, 2.35 and 2.5 Å, and to H within 2.45, 2.2 and 2.25, and H to O within 1.3. Such a form is almost never the stable one, and many sites have none. Of about 2,100, 99% lay over the mean of the two neighbouring charges in HSE06, and a neutral H atom by 1.7 to 3.2 eV. In eight small radicals in r²SCAN, each element's largest principal values were on average within 3% of those of PySCF with all electrons. In another, whose spin lies in a p orbital of O, r²SCAN's isotropic part there was 50% too large, and HSE06's 4%. At a Zn with spin in its d shell, the core's term that is left out can exceed the isotropic coupling. In six defects' cells in r²SCAN, four k-points moved the largest isotropic coupling by at most 3%, though in three the gap closed, so a larger cell, which wasn't tried, might not hold the electron so. LAK's and HSE06's values are at r²SCAN's structure, and would differ at their own. No second code has repeated a film. Against the largest principal values at ten nuclei, of interstitial Zn in ZnSe, H in CaF₂, muonium in MgO and the radicals ZnH, GaO and InO, HSE06's median miss was 5%, with eight within 30%, which passes our bars of 15% and three quarters. r²SCAN's was 5%, and LAK's 6%. But the only Ga and In among them, in GaO and InO, were 46 and 68% too small in HSE06, 30 and 44% in r²SCAN, and 10 and 12% in LAK. We found no measured coupling of a vacancy, or in a film."], "members": [{"member": "cell 1, site 131, Zn 33 (3 O)", "r²SCAN": 229.0, "LAK": 230.0, "HSE06": 239.0}, {"member": "cell 2, site 110, Zn 34 (3 O)", "note": "Its form lies over another that a wider search found at its site.", "r²SCAN": 236.0, "LAK": 237.0, "HSE06": 253.0}, {"member": "cell 2, site 110, from a later search, Zn 66 (3 O)", "note": "Its form is shallow in r²SCAN, and may ionise in a larger cell.", "r²SCAN": 276.0, "LAK": 275.0, "HSE06": 295.0}, {"member": "cell 4, site 125, Zn 65 (3 O)", "note": "Its form is shallow in r²SCAN, and may ionise in a larger cell.", "r²SCAN": 233.0, "LAK": 234.0, "HSE06": 246.0}, {"member": "cell 4, site 133, Zn 63 (3 O)", "note": "Its form is shallow in r²SCAN, and may ionise in a larger cell. Its form lies over another that a wider search found at its site.", "r²SCAN": 383.0, "LAK": 393.0, "HSE06": 386.0}, {"member": "cell 4, site 133, from a later search, Zn 63 (3 O)", "note": "Its form is shallow in r²SCAN, and may ionise in a larger cell.", "r²SCAN": 396.0, "LAK": 441.0, "HSE06": 426.0}, {"member": "cell 5, site 79, Zn 31 (3 O)", "note": "Its form is shallow in r²SCAN, and may ionise in a larger cell.", "r²SCAN": 276.0, "LAK": 274.0, "HSE06": 287.0}, {"member": "cell 5, site 98, Zn 51 (3 O)", "r²SCAN": 293.0, "LAK": 287.0, "HSE06": 298.0}, {"member": "cell 6, site 102, Zn 39 (3 O)", "r²SCAN": 220.0, "LAK": 219.0, "HSE06": 231.0}, {"member": "cell 6, site 108, from a later search, Zn 45 (3 O)", "note": "Its form is shallow in r²SCAN, and may ionise in a larger cell.", "r²SCAN": 341.0, "LAK": 348.0, "HSE06": 363.0}], "agreement": {"margin": 10.0, "all methods": {"on_each_member's_sign": {"agree": 10, "disagree": 0}, "on_each_pair's_order": {"agree": 39, "disagree": 0, "too_close_to_tell": 6}}, "LAK against r²SCAN": {"on_each_member's_sign": {"agree": 10, "disagree": 0}, "on_each_pair's_order": {"agree": 40, "disagree": 0, "too_close_to_tell": 5}, "mean_difference": 5.5, "mean_absolute_difference_as_percent_of_the_mean_size": 2.6, "mean_absolute_difference_in_changes_between_members_as_percent_of_their_mean_size": 17.5}, "HSE06 against r²SCAN": {"on_each_member's_sign": {"agree": 10, "disagree": 0}, "on_each_pair's_order": {"agree": 39, "disagree": 0, "too_close_to_tell": 6}, "mean_difference": 14.1, "mean_absolute_difference_as_percent_of_the_mean_size": 4.9, "mean_absolute_difference_in_changes_between_members_as_percent_of_their_mean_size": 12.7}}}, {"quantity": "⁶⁹Ga's isotropic coupling at the metal with the most spin at charge +1, in MHz", "methods_and_checks": ["Plane-wave PAW DFT in VASP 6.6.1, with the potentials In_d, Ga_d_GW, Zn, O and H, at 450 eV, in a periodic amorphous cell of about 72 metal atoms, made self-consistent at the one k-point (¼, ¼, ¼). Each run begins with a rough one in PBEsol, which in a charged cell gives a BRMIX warning, as it starts from neutral atoms. Every run is a single point at a structure that r²SCAN relaxed in our DFT code, in a cell that a learned potential had quenched. A defect's structure is a minimum from a search about one site. It needn't be the lowest there, nor its charge the stable one. The cell has one defect for about 100 O, and a uniform background cancels any charge. Its O are matched to the perfect film's by the least movement, which also names any vacant site, and a distance from the defect is from the nearest of that site and its H. r²SCAN and LAK are meta-GGAs, and HSE06 is a screened hybrid. A hyperfine coupling, as ESR or ENDOR sees it, is between the cell's one unpaired electron and a nucleus, with the atoms at rest, scalar relativity and no spin–orbit coupling. It has an isotropic (Fermi contact) part and a dipolar one, and its principal values include both. The core's polarisation is included for O, and left out for the metals. The nuclear g-factors are 5.586 for ¹H, −0.758 for ¹⁷O, 1.231 for ¹¹⁵In, 1.344 for ⁶⁹Ga and 0.350 for ⁶⁷Zn, from PySCF's table. An atom's spin is that within its own sphere, so the atoms' spins add up to less than one, and H's small sphere holds only about 37% of a neutral H atom's. The spread is the share of the atoms over which the spin lies, by the participation ratio of their spins' sizes. The pattern's standard deviation is that in field of all the ESR lines together, resolved splittings included, from the couplings of all the cell's In, Ga and H, taken as those isotopes, over all directions, at a g of 2 and in a much greater field. It isn't one line's width, and where one nucleus gives most of it, ESR may see separate lines. In, Ga and Zn count as bonded to O within 2.65, 2.35 and 2.5 Å, and to H within 2.45, 2.2 and 2.25, and H to O within 1.3. Such a form is almost never the stable one, and many sites have none. Of about 2,100, 99% lay over the mean of the two neighbouring charges in HSE06, and a neutral H atom by 1.7 to 3.2 eV. In eight small radicals in r²SCAN, each element's largest principal values were on average within 3% of those of PySCF with all electrons. In another, whose spin lies in a p orbital of O, r²SCAN's isotropic part there was 50% too large, and HSE06's 4%. At a Zn with spin in its d shell, the core's term that is left out can exceed the isotropic coupling. In six defects' cells in r²SCAN, four k-points moved the largest isotropic coupling by at most 3%, though in three the gap closed, so a larger cell, which wasn't tried, might not hold the electron so. LAK's and HSE06's values are at r²SCAN's structure, and would differ at their own. No second code has repeated a film. Against the largest principal values at ten nuclei, of interstitial Zn in ZnSe, H in CaF₂, muonium in MgO and the radicals ZnH, GaO and InO, HSE06's median miss was 5%, with eight within 30%, which passes our bars of 15% and three quarters. r²SCAN's was 5%, and LAK's 6%. But the only Ga and In among them, in GaO and InO, were 46 and 68% too small in HSE06, 30 and 44% in r²SCAN, and 10 and 12% in LAK. We found no measured coupling of a vacancy, or in a film."], "members": [{"member": "cell 1, site 83, Ga 17 (3 O)", "note": "Its form is shallow in r²SCAN, and may ionise in a larger cell.", "r²SCAN": 1338.0, "LAK": 1452.0, "HSE06": 1486.0}, {"member": "cell 2, site 146, Ga 20 (3 O)", "note": "Its form is shallow in r²SCAN, and may ionise in a larger cell.", "r²SCAN": 1690.0, "LAK": 1767.0, "HSE06": 1721.0}, {"member": "cell 2, site 98, Ga 23 (4 O)", "r²SCAN": 1650.0, "LAK": 1707.0, "HSE06": 1709.0}, {"member": "cell 3, site 113, Ga 13 (3 O)", "r²SCAN": 2328.0, "LAK": 2506.0, "HSE06": 2468.0}, {"member": "cell 3, site 145, Ga 12 (3 O)", "r²SCAN": 1257.0, "LAK": 1279.0, "HSE06": 1305.0}, {"member": "cell 4, site 118, Ga 18 (3 O)", "r²SCAN": 949.0, "LAK": 970.0, "HSE06": 997.0}, {"member": "cell 5, site 97, Ga 17 (3 O)", "r²SCAN": 1952.0, "LAK": 2070.0, "HSE06": 2033.0}, {"member": "cell 6, site 94, Ga 19 (3 O)", "note": "Its form is shallow in r²SCAN, and may ionise in a larger cell.", "r²SCAN": 1947.0, "LAK": 2125.0, "HSE06": 2084.0}]}, {"quantity": "¹¹⁵In's isotropic coupling at the metal with the most spin at charge +1, in MHz", "methods_and_checks": ["Plane-wave PAW DFT in VASP 6.6.1, with the potentials In_d, Ga_d_GW, Zn, O and H, at 450 eV, in a periodic amorphous cell of about 72 metal atoms, made self-consistent at the one k-point (¼, ¼, ¼). Each run begins with a rough one in PBEsol, which in a charged cell gives a BRMIX warning, as it starts from neutral atoms. Every run is a single point at a structure that r²SCAN relaxed in our DFT code, in a cell that a learned potential had quenched. A defect's structure is a minimum from a search about one site. It needn't be the lowest there, nor its charge the stable one. The cell has one defect for about 100 O, and a uniform background cancels any charge. Its O are matched to the perfect film's by the least movement, which also names any vacant site, and a distance from the defect is from the nearest of that site and its H. r²SCAN and LAK are meta-GGAs, and HSE06 is a screened hybrid. A hyperfine coupling, as ESR or ENDOR sees it, is between the cell's one unpaired electron and a nucleus, with the atoms at rest, scalar relativity and no spin–orbit coupling. It has an isotropic (Fermi contact) part and a dipolar one, and its principal values include both. The core's polarisation is included for O, and left out for the metals. The nuclear g-factors are 5.586 for ¹H, −0.758 for ¹⁷O, 1.231 for ¹¹⁵In, 1.344 for ⁶⁹Ga and 0.350 for ⁶⁷Zn, from PySCF's table. An atom's spin is that within its own sphere, so the atoms' spins add up to less than one, and H's small sphere holds only about 37% of a neutral H atom's. The spread is the share of the atoms over which the spin lies, by the participation ratio of their spins' sizes. The pattern's standard deviation is that in field of all the ESR lines together, resolved splittings included, from the couplings of all the cell's In, Ga and H, taken as those isotopes, over all directions, at a g of 2 and in a much greater field. It isn't one line's width, and where one nucleus gives most of it, ESR may see separate lines. In, Ga and Zn count as bonded to O within 2.65, 2.35 and 2.5 Å, and to H within 2.45, 2.2 and 2.25, and H to O within 1.3. Such a form is almost never the stable one, and many sites have none. Of about 2,100, 99% lay over the mean of the two neighbouring charges in HSE06, and a neutral H atom by 1.7 to 3.2 eV. In eight small radicals in r²SCAN, each element's largest principal values were on average within 3% of those of PySCF with all electrons. In another, whose spin lies in a p orbital of O, r²SCAN's isotropic part there was 50% too large, and HSE06's 4%. At a Zn with spin in its d shell, the core's term that is left out can exceed the isotropic coupling. In six defects' cells in r²SCAN, four k-points moved the largest isotropic coupling by at most 3%, though in three the gap closed, so a larger cell, which wasn't tried, might not hold the electron so. LAK's and HSE06's values are at r²SCAN's structure, and would differ at their own. No second code has repeated a film. Against the largest principal values at ten nuclei, of interstitial Zn in ZnSe, H in CaF₂, muonium in MgO and the radicals ZnH, GaO and InO, HSE06's median miss was 5%, with eight within 30%, which passes our bars of 15% and three quarters. r²SCAN's was 5%, and LAK's 6%. But the only Ga and In among them, in GaO and InO, were 46 and 68% too small in HSE06, 30 and 44% in r²SCAN, and 10 and 12% in LAK. We found no measured coupling of a vacancy, or in a film."], "members": [{"member": "cell 4, site 130, In 2 (5 O)", "note": "Its form is shallow in r²SCAN, and may ionise in a larger cell.", "r²SCAN": 3920.0, "LAK": 4014.0, "HSE06": 4493.0}, {"member": "cell 6, site 108, In 9 (3 O)", "note": "Its form lies over another that a wider search found at its site.", "r²SCAN": 1159.0, "LAK": 1149.0, "HSE06": 1287.0}, {"member": "cell 6, site 118, In 10 (4 O)", "r²SCAN": 2330.0, "LAK": 2398.0, "HSE06": 2600.0}], "agreement": {"margin": 10.0, "all methods": {"on_each_member's_sign": {"agree": 3, "disagree": 0}, "on_each_pair's_order": {"agree": 3, "disagree": 0}}, "LAK against r²SCAN": {"on_each_member's_sign": {"agree": 3, "disagree": 0}, "on_each_pair's_order": {"agree": 3, "disagree": 0}, "mean_difference": 50.7, "mean_absolute_difference_as_percent_of_the_mean_size": 2.3, "mean_absolute_difference_in_changes_between_members_as_percent_of_their_mean_size": 3.8}, "HSE06 against r²SCAN": {"on_each_member's_sign": {"agree": 3, "disagree": 0}, "on_each_pair's_order": {"agree": 3, "disagree": 0}, "mean_difference": 324.0, "mean_absolute_difference_as_percent_of_the_mean_size": 13.1, "mean_absolute_difference_in_changes_between_members_as_percent_of_their_mean_size": 16.1}}}]}